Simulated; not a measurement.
{"subject": "Segregation of In to the coincidence interface of Mo(110) with Ta-terminated WC-type TaN(0001)", "series": ["Guests at the coincidence interface of Mo(110) with Ta-terminated WC-type TaN(0001), in which the guest changes", "In at the interfaces of Mo (bcc), in which the other material or the faces that meet changes"], "method": "Plane-wave PAW r²SCAN, at a cutoff of 510 eV, with no spin–orbit coupling, zero-point energy or entropy. The periodic cell has 188 sites and one guest for every 1.05 nm² of the interface, 7.7 Å from its images. Its size is fixed, and its second interface, whose atoms are held, is 13.5 Å away across the Mo. The learned potential PET-MAD proposed forms at the interface from 45 starts. r²SCAN relaxed 7 of those forms, mostly the likeliest to be lowest. The perfect crystal, in a cell of 128 sites, was searched likewise. The starts had the guest both on sites and in holes, and an atom that it replaces goes to the perfect crystal. A guest beside a vacancy wasn't tried, and a large one may lie lower there. Nor was it tried on the sites of the TaN or inside that, where it may lie lower. Relaxations ran to 0.015 eV/Å, looser than the program's default, on 3 k-points with a Gaussian smearing of 0.25 eV. Each energy is a single point on 23 k-points, at a smearing of 0.15 eV, with a search for lower electronic states, extrapolated to no smearing. In those the program solves a few k-points and interpolates to the rest, which isn't its default, and the search's trials take a coarser mesh. The other cells' meshes are about as dense. The other methods are such single points on r²SCAN's lowest structures, scaled to their own volume of Mo: PBEsol (480 eV, lengths × 0.9932) and RPBE (480 eV, lengths × 1.008). Neighbours are an element's atoms up to 1.25 times as far as its nearest. A segregation energy is a form's energy less that of the guest's lowest form in the perfect crystal, so a negative one means that the interface binds it. Whether the guest would dissolve or precipitate isn't tested.", "known_errors": "In our tests on 6 cases at interfaces, twice the area moved the lowest segregation energy by 0.04 eV on average (8% of the mean size, and at most 0.11 eV), and the change in the work of separation by 0.07 eV on average (8% of the mean size, and at most 0.18 eV). Harder searches on other potentials found a form over 0.05 eV lower, in the bulk or at the interface, in none of 20 random cases, and on the faces in 4 of 20. None of those tests had a compound wire or SiO2. ", "lab_check": "Too few measurements could be compared to pass or fail our segregation energies at interfaces. Against the only one, a loosely measured enthalpy at Al's interface with Al₂O₃, r²SCAN bound the guest too weakly, by 57% of the measured size.", "clean_interface": {"method": "r²SCAN", "surface_cells_of_wire_and_partner": [15, 14], "angle_between_their_shortest_lattice_vectors_deg": 0.4, "wire_strain_percent": 0, "partner_principal_strains_percent": [1.4, -0.7], "wire_thickness_A": 13.5, "partner_thickness_A": 11.0, "wire_atoms_in_a_full_layer": 15, "wire_atoms_added_at_the_interface": 0, "wires_outer_layers": [{"atoms": 15, "spacing_from_the_partners_first_layer_A": 2.37}], "pairs_across_the_interface": {"Mo-N": {"shortest_A": 3.87}, "Mo-Ta": {"shortest_A": 2.72, "within_3.89_A": {"pairs_per_nm2": 53.2, "mean_A": 3.09}}}, "work_of_separation_J_m2": 5.8, "work_of_parting_one_layer_within_the_wire_J_m2": 6.04, "found_by": "learned potentials' searches over translations and the number of the wire's atoms, with the lowest forms relaxed in r²SCAN. The orientation and termination were chosen, and the interface was kept sharp."}, "in_the_perfect_crystal": [{"form": "in place of Mo", "r²SCAN": {"site_without_the_guest": {"neighbours": "14 Mo at a mean 2.91 Å", "Voronoi_volume_A3": 15.6}, "guest_to_neighbours_A": {"Mo": [2.8, 2.8, 2.81, 2.81, 2.81, 2.81, 2.81, 2.81, 3.13, 3.13, 3.13, 3.13, 3.13, 3.13]}, "guest_Voronoi_volume_A3": 16.5, "largest_move_of_the_host_A": 0.08, "guest_Bader_charge_e": -0.07, "guest_Hirshfeld_moment_muB": 0.0}, "PBEsol": {"guest_Hirshfeld_moment_muB": 0.0}, "RPBE": {"guest_Hirshfeld_moment_muB": 0.0}}], "at_the_interface": [{"form": "in place of Mo, 1.2 Å from the plane", "such_places_per_nm2": 0.95, "r²SCAN": {"site_without_the_guest": {"neighbours": "10 Mo at a mean 2.90 Å and 3 Ta at a mean 2.98 Å", "Voronoi_volume_A3": 16.3}, "guest_to_neighbours_A": {"Mo": [2.77, 2.78, 2.78, 2.78, 2.85, 2.85, 3.12, 3.12, 3.14, 3.23], "Ta": [2.79, 3.01, 3.07]}, "guest_Voronoi_volume_A3": 17.1, "largest_move_of_the_host_A": 0.14, "guest_Bader_charge_e": -0.19, "guest_Hirshfeld_moment_muB": 0.0, "segregation_energy_eV": -0.4}, "PBEsol": {"guest_Hirshfeld_moment_muB": 0.0}, "RPBE": {"guest_Hirshfeld_moment_muB": 0.0}}, {"form": "in place of Mo, 1.2 Å from the plane", "such_places_per_nm2": 0.95, "r²SCAN": {"site_without_the_guest": {"neighbours": "10 Mo at a mean 2.89 Å and 3 Ta at a mean 2.96 Å", "Voronoi_volume_A3": 16.2}, "guest_to_neighbours_A": {"Mo": [2.77, 2.78, 2.78, 2.78, 2.85, 2.85, 3.1, 3.13, 3.13, 3.22], "Ta": [2.79, 3.02, 3.07]}, "guest_Voronoi_volume_A3": 17.1, "largest_move_of_the_host_A": 0.11, "guest_Bader_charge_e": -0.19, "guest_Hirshfeld_moment_muB": 0.0, "segregation_energy_eV": -0.38}}, {"form": "in place of Mo, 1.2 Å from the plane", "such_places_per_nm2": 0.95, "r²SCAN": {"site_without_the_guest": {"neighbours": "10 Mo at a mean 2.89 Å and 3 Ta at a mean 2.99 Å", "Voronoi_volume_A3": 16.3}, "guest_to_neighbours_A": {"Mo": [2.78, 2.79, 2.79, 2.8, 2.83, 2.86, 3.12, 3.12, 3.17, 3.2], "Ta": [2.8, 2.98, 3.08]}, "guest_Voronoi_volume_A3": 17.2, "largest_move_of_the_host_A": 0.17, "guest_Bader_charge_e": -0.24, "guest_Hirshfeld_moment_muB": 0.0, "segregation_energy_eV": -0.35}}, {"form": "in place of Mo, 1.2 Å from the plane", "such_places_per_nm2": 0.95, "r²SCAN": {"site_without_the_guest": {"neighbours": "10 Mo at a mean 2.91 Å and 3 Ta at a mean 2.99 Å", "Voronoi_volume_A3": 16.5}, "guest_to_neighbours_A": {"Mo": [2.78, 2.78, 2.78, 2.79, 2.84, 2.86, 3.12, 3.14, 3.15, 3.23], "Ta": [2.79, 2.96, 3.14]}, "guest_Voronoi_volume_A3": 17.2, "largest_move_of_the_host_A": 0.22, "guest_Bader_charge_e": -0.18, "guest_Hirshfeld_moment_muB": 0.0, "segregation_energy_eV": -0.33}}, {"form": "in place of Mo, 1.2 Å from the plane", "such_places_per_nm2": 0.95, "r²SCAN": {"site_without_the_guest": {"neighbours": "10 Mo at a mean 2.91 Å and 3 Ta at a mean 3.00 Å", "Voronoi_volume_A3": 16.5}, "guest_to_neighbours_A": {"Mo": [2.79, 2.8, 2.8, 2.81, 2.83, 2.87, 3.11, 3.13, 3.18, 3.2], "Ta": [2.8, 2.93, 3.17]}, "guest_Voronoi_volume_A3": 17.3, "largest_move_of_the_host_A": 0.22, "guest_Bader_charge_e": -0.23, "guest_Hirshfeld_moment_muB": 0.0, "segregation_energy_eV": -0.26}}, {"form": "in place of Mo, 1.2 Å from the plane (the roomiest site)", "such_places_per_nm2": 0.95, "r²SCAN": {"site_without_the_guest": {"neighbours": "10 Mo at a mean 2.92 Å and 4 Ta at a mean 3.14 Å", "Voronoi_volume_A3": 16.6}, "guest_to_neighbours_A": {"Mo": [2.8, 2.8, 2.8, 2.8, 2.83, 2.86, 3.13, 3.16, 3.17, 3.21], "Ta": [2.81, 2.9, 3.29]}, "guest_Voronoi_volume_A3": 17.4, "largest_move_of_the_host_A": 0.23, "guest_Bader_charge_e": -0.19, "guest_Hirshfeld_moment_muB": 0.0, "segregation_energy_eV": -0.18}}, {"form": "in place of Mo, 3.4 Å from the plane (the tightest site)", "such_places_per_nm2": 0.95, "r²SCAN": {"site_without_the_guest": {"neighbours": "14 Mo at a mean 2.91 Å", "Voronoi_volume_A3": 15.6}, "guest_to_neighbours_A": {"Mo": [2.77, 2.8, 2.8, 2.8, 2.81, 2.82, 2.82, 2.82, 3.1, 3.1, 3.14, 3.14, 3.15, 3.16]}, "guest_Voronoi_volume_A3": 16.5, "largest_move_of_the_host_A": 0.1, "guest_Bader_charge_e": -0.07, "guest_Hirshfeld_moment_muB": 0.0, "segregation_energy_eV": 0.16}}], "lowest_form": {"segregation_energy_eV": {"r²SCAN": -0.4, "PBEsol": -0.36, "RPBE": -0.34}, "agreement": "The methods agree on the sign. In r²SCAN, PBEsol and RPBE the interface binds the guest. They span 0.06 eV, or 15% of the largest."}, "cohesion": {"method": "The cell is parted between its two materials by 13 Å of vacuum, with a dipole correction, and relaxed. The change in the work of separation is the guest's energy on the faces less that in its lowest form at the interface (Rice and Wang's measure), so a positive one strengthens it and a negative one embrittles it. This is ideal brittle parting, with no plasticity, and it matters only as far as the guest gathers there. r²SCAN relaxed 4 of the potential's forms on the faces. The two materials stay joined at the cell's second interface.", "lab_check": "This sort missed its lab check, of the sign of a guest's effect on adhesion. With the guest in the lowest form that counted on either face, r²SCAN (in some cases r²SCAN+rVV10) had the right sign in 12 of 13 cases where it lowers a measured adhesion, and in 6 of 11 where it raises one (3 of 11 before we found values on oxides' faces unsound, and stopped counting them). With the guest kept on the wire's face those were 9 of 13 and 9 of 11. Most of the measurements are loose, and a bare face can be far more reactive than a real one.", "doubts": ["Some of these results are doubtful; see the notes after them."], "with_the_guest_on_the_face_of_the_wire": {"form": "in place of Mo, 0.6 Å beyond the outermost plane of the face of Mo", "r²SCAN": {"site_without_the_guest": {"neighbours": "10 Mo at a mean 2.87 Å"}, "guest_off_that_site_A": 0.57, "guest_to_neighbours_A": {"Mo": [2.9, 2.9, 2.9, 2.9, 3.13, 3.13, 3.14, 3.14, 3.49, 3.49]}, "largest_move_of_the_host_A": 0.13, "guest_Bader_charge_e": -0.14, "guest_Hirshfeld_moment_muB": 0.0, "change_in_work_function_eV": 0.02, "segregation_energy_eV": -2.24}, "PBEsol": {"guest_Hirshfeld_moment_muB": 0.0}, "RPBE": {"guest_Hirshfeld_moment_muB": 0.0}, "change_in_work_of_separation_eV_per_guest": {"r²SCAN": -1.84, "PBEsol": -1.86, "RPBE": -1.87}, "at_this_coverage": {"r²SCAN": {"J_m2": -0.28, "percent_of_the_clean_work": -4.8}}, "agreement": "The methods agree on the sign. In r²SCAN, PBEsol and RPBE it lowers the work of separation of the interface. They span 0.03 eV, or 2% of the largest."}, "with_the_guest_on_the_face_of_the_other_material": {"form": "added, 2.4 Å beyond the outermost plane of the face of TaN", "r²SCAN": {"guest_to_neighbours_A": {"Ta": [2.93, 2.94, 2.94]}, "largest_move_of_the_host_A": 0.05, "guest_Bader_charge_e": -0.01, "guest_Hirshfeld_moment_muB": 0.22, "change_in_work_function_eV": -0.31, "segregation_energy_eV": -1.81}, "PBEsol": {"guest_Hirshfeld_moment_muB": 0.0}, "RPBE": {"guest_Hirshfeld_moment_muB": 0.0}, "change_in_work_of_separation_eV_per_guest": {"r²SCAN": -1.41, "PBEsol": -1.2, "RPBE": -1.58}, "at_this_coverage": {"r²SCAN": {"J_m2": -0.21, "percent_of_the_clean_work": -3.7}}, "agreement": "The methods agree on the sign. In r²SCAN, PBEsol and RPBE it lowers the work of this parting, which isn't the easiest. They span 0.38 eV, or 24% of the largest."}, "notes_on_the_results": {"doubts": ["In r²SCAN, on the faces, the cell without the guest is magnetic, which may be an artefact."]}}, "structure": {"about": "The lowest form at the interface, relaxed in r²SCAN, in Å, from the guest outwards. The interface is normal to z.", "cell": [[0.0, 7.718, 0.0], [-13.643, 0.0, 0.0], [-0.869, -1.413, 24.556]], "atoms": "In 0.00 0.00 0.00; Mo 0.92 1.26 -2.30; Mo 0.91 -2.62 -0.03; Mo -0.97 2.60 -0.03; Mo 2.78 -0.04 0.01; Ta -1.37 -0.29 2.41; Mo -2.85 -0.11 0.01; Mo -0.96 -1.40 -2.29; Ta 1.62 -0.95 2.35; Ta 0.62 1.84 2.39; Mo 1.78 2.56 0.01; Mo -1.84 1.17 -2.24; Mo 1.79 -1.35 -2.20; Mo -1.85 -2.65 -0.01; Ta -0.37 -3.10 2.39; N -0.04 -1.40 3.84; Ta -2.32 2.53 2.40; N -1.03 1.40 3.85; N 1.92 0.79 3.83; Mo -0.03 3.78 -2.24; Mo 3.63 1.20 -2.21; Mo -3.69 2.43 -0.04; Mo -0.02 -0.10 -4.47; Mo 3.61 -2.64 0.04; Ta 3.56 1.33 2.37; Mo -3.68 -1.42 -2.27; Ta -3.31 -2.36 2.39; Ta -4.28 0.45 2.39; N -2.97 -0.74 3.87; Ta 2.59 -3.69 2.37; Mo 2.72 3.78 -2.20; Mo 4.53 2.48 0.05; N 2.90 -1.95 3.83; Mo -2.77 3.74 -2.28; Mo -0.94 2.47 -4.47; Mo 2.71 -0.10 -4.45; Mo 4.53 -1.40 -2.20; Mo -4.58 1.16 -2.25; Mo -2.77 -0.11 -4.47; Mo 0.89 -2.68 -4.46; Ta 4.53 -1.38 2.37; N 0.94 3.55 3.83; Mo -4.60 -2.77 -0.06; Mo 1.80 2.48 -4.46; Mo 5.44 -0.15 0.04; Ta -1.34 -0.24 5.27; Mo -5.49 -0.22 -0.03; Mo -1.85 -2.68 -4.47; Ta 1.59 -0.83 5.26; N -2.00 -3.53 3.86; Ta 0.61 1.93 5.27; N -3.95 2.03 3.86; Ta -0.36 -3.02 5.27; N 4.85 0.31 3.85; N 3.88 3.03 3.85; Mo -3.67 2.46 -4.46; Ta -2.32 2.53 5.27; Mo 3.60 -2.67 -4.43; Ta 3.54 1.39 5.27; Ta -5.25 3.22 2.38; Ta -3.29 -2.41 5.28; Ta -4.27 0.35 5.28; Mo 4.52 2.47 -4.45; Mo 6.33 1.16 -2.21; Mo -6.39 2.35 0.00; Mo 0.89 1.18 -6.68; N -0.04 -1.36 6.71; Ta 2.56 -3.58 5.27; Ta -6.22 -1.75 2.37; Mo -0.94 -1.40 -6.68; N -4.92 -2.92 3.86; Mo -6.41 -1.41 -2.23; Mo 6.35 -2.76 0.03; N -1.01 1.41 6.71; Ta 6.45 0.96 2.37; Mo -4.59 -2.68 -4.47; Mo 5.43 3.75 -2.20; Mo -5.50 3.72 -2.24; Ta 5.49 3.65 2.38; Mo 5.43 -0.11 -4.45; N 1.91 0.83 6.71; Mo -1.86 1.17 -6.68; N -5.89 -0.17 3.86; Mo 1.80 -1.39 -6.68; Ta 4.51 -1.35 5.27; Mo -5.50 -0.12 -4.47; N -2.96 -0.76 6.71; N 5.82 -2.42 3.86; N 2.89 -1.92 6.71; Mo -0.03 3.75 -6.67; Mo 3.61 1.18 -6.69; Mo -3.68 -1.41 -6.69; N -1.99 -3.53 6.71; N 0.94 -4.12 6.71; N -3.94 2.00 6.71; Ta -5.24 3.11 5.27; Mo 2.71 3.76 -6.69; Mo -2.78 3.74 -6.69; Mo -6.41 2.46 -4.46; Mo 6.33 -2.69 -4.45; Mo 4.52 -1.39 -6.70; Mo -4.59 1.16 -6.70; Ta -1.34 -0.23 8.15; N -6.85 2.57 3.86; N 4.84 0.31 6.71; N 3.86 3.05 6.71; Ta 1.59 -0.83 8.16; Ta -6.21 -1.85 5.27; Ta 6.46 0.89 5.27; Ta 0.61 1.94 8.16; Ta 5.48 -4.09 5.27; Ta -0.36 -3.01 8.16; N -4.91 -2.95 6.71; Ta -2.31 2.54 8.15; Mo -0.03 -0.11 -8.87; N -5.89 -0.20 6.71; Ta 3.54 1.39 8.16; Ta -3.29 -2.41 8.15; N 5.81 -2.43 6.71; Ta -4.26 0.36 8.15; Mo -0.94 2.45 -8.87; Ta 2.56 -3.58 8.16; Mo 6.33 1.17 -6.71; Mo 2.70 -0.09 -8.92; Mo -2.76 -0.14 -8.90; Mo 0.87 -2.67 -8.89; Mo -6.41 -1.40 -6.71; Mo 5.42 3.75 -6.70; Mo 1.79 2.48 -8.90; Ta 4.51 -1.35 8.16; Mo -5.50 3.74 -6.71; Mo -1.85 -2.71 -8.88; N -0.04 -1.37 9.58; N -1.02 1.42 9.57; N 1.92 0.79 9.60; N -6.86 2.54 6.71; Mo -3.68 2.43 -8.91; Mo 3.61 -2.67 -8.93; N -2.97 -0.73 9.56; Ta -5.24 3.11 8.16; N 2.90 -1.96 9.59; Mo 4.52 2.47 -8.94; N -2.00 -3.50 9.56; Mo -4.59 -2.71 -8.92; Ta -6.21 -1.86 8.16; Ta 6.46 0.89 8.16; Mo 5.42 -0.11 -8.95; Mo -5.50 -0.14 -8.93; N 0.94 -4.16 9.59; N -3.94 2.04 9.56; Ta 5.48 -4.09 8.16; N 4.85 0.29 9.58; N 3.87 3.02 9.58; Ta -1.34 -0.23 11.03; N -4.91 -2.92 9.57; Mo 0.88 1.19 -11.11; Ta 1.61 -0.94 11.05; Ta 0.62 1.85 11.04; N -5.88 -0.18 9.57; Mo -0.96 -1.43 -11.13; Mo -6.41 2.45 -8.95; Mo 6.33 -2.69 -8.96; Mo -1.87 1.12 -11.09; Mo 1.79 -1.33 -11.10; Ta -0.36 -3.06 11.04; N 5.82 -2.43 9.57; Ta -2.32 2.59 11.03; Ta 3.56 1.30 11.06; Mo -0.04 3.73 -11.13; Ta -3.30 -2.32 11.04; Mo 3.60 1.28 -11.15; Mo -3.68 -1.51 -11.10; Ta -4.27 0.46 11.05; Ta 2.59 -3.70 11.06; Mo -2.78 3.66 -11.08; Ta 4.53 -1.41 11.05; N -6.85 2.56 9.57; Mo 2.70 3.85 -11.12; Mo -4.57 1.05 -11.14; Mo 4.51 -1.32 -11.18; Ta -5.24 3.22 11.05; Ta -6.21 -1.78 11.05; Mo 6.34 1.16 -11.19; Mo -6.38 -1.46 -11.18; Mo -5.47 3.65 -11.17; Mo 5.43 3.79 -11.19; Ta 5.50 -4.11 11.05; Ta -7.18 0.92 11.05"}, "run_times": ["relaxations with the learned potential PET-MAD, which propose the guest's sites, 3 runs (128 to 188 atoms): 96 to 251 s each on 16 vCPUs (AMD EPYC).", "r²SCAN relaxation, 4 runs (128 to 129 atoms): 151 to 641 s each on 8 vCPUs (AMD EPYC, Intel Xeon).", "r²SCAN single point, with a search for lower electronic states, in the DFT code, 2 runs (128 to 188 atoms): 35 to 348 s each on one H200.", "r²SCAN single point, with a search for lower electronic states, in the DFT code, 9 runs (128 to 188 atoms): 499 to 4,423 s each on 16 vCPUs (AMD EPYC, Intel Xeon, Intel Xeon 6975P-C).", "PBEsol stresses of the perfect crystal, for its lattice, in the DFT code (1 atoms): 5 s on 16 vCPUs (AMD EPYC).", "PBEsol single point, with a search for lower electronic states, in the DFT code, 2 runs (128 atoms): 269 to 896 s each on 16 vCPUs (AMD EPYC, Intel Xeon).", "RPBE stresses of the perfect crystal, for its lattice, in the DFT code (1 atoms): 4 s on 16 vCPUs (AMD EPYC).", "RPBE single point, with a search for lower electronic states, in the DFT code, 2 runs (128 atoms): 164 to 355 s each on 16 vCPUs (AMD EPYC, Intel Xeon).", "r²SCAN relaxation, 12 runs (188 to 189 atoms): 275 to 976 s each on 16 vCPUs (AMD EPYC, Intel Xeon, Intel Xeon 6975P-C).", "PBEsol single point, with a search for lower electronic states, in the DFT code, 3 runs (188 to 189 atoms): 32 to 60 s each on one H100.", "PBEsol single point, with a search for lower electronic states, in the DFT code, 2 runs (188 atoms): 36 to 40 s each on one H200.", "RPBE single point, with a search for lower electronic states, in the DFT code, 3 runs (188 to 189 atoms): 32 to 74 s each on one H100.", "RPBE single point, with a search for lower electronic states, in the DFT code, 2 runs (188 atoms): 43 to 45 s each on one H200.", "r²SCAN relaxation, 3 runs (188 atoms): 24 to 36 s each on one H100.", "r²SCAN single point, with a search for lower electronic states, in the DFT code, 2 runs (188 to 189 atoms): 118 to 159 s each on one H100."]}